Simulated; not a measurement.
{"series": "Dopants on 1.56% of the P sites of BP (6.7×10²⁰ cm⁻³)", "what_changes": "the dopant", "about": "These values are gathered from the members' own records, and the series may have further members that aren't given here. A pair of members is compared in the methods that have both. The methods disagree on it if two put it in opposite orders, each by more than any stated margin, and it's otherwise too close to tell if one is within that margin. Signs are counted likewise. A percentage is null where the mean size is within the margin. Agreement between methods doesn't show that they're right.", "quantities": [{"quantity": "free electrons for each dopant, with holes negative", "methods_and_checks": ["Plane-wave PAW calculations in VASP 6.6.1 (our patched build) of ordered supercells with the undoped lattice, on r²SCAN's structures (with rVV10 in a layered host), with no spin–orbit coupling. Our own script unfolds their bands onto the host's."], "members": [{"member": "C", "HSE06": -1.0, "r²SCAN": -1.0, "TASK": -1.0, "LAK": -1.0}, {"member": "O", "note": "It lowers its site's symmetry to the point group 3m. In r²SCAN, TASK and LAK it has a moment. In r²SCAN, TASK and LAK other states lie between the host's edges, so the cell's own gap is narrower.", "r²SCAN": 0.0, "TASK": 0.0, "LAK": 0.0}, {"member": "Si", "HSE06": -1.0, "r²SCAN": -1.0, "TASK": -1.0, "LAK": -1.0}, {"member": "S", "HSE06": 1.0, "r²SCAN": 1.0, "TASK": 1.0, "LAK": 1.0}, {"member": "Ge", "HSE06": -1.0, "r²SCAN": -1.0, "TASK": -1.0, "LAK": -1.0}, {"member": "Se", "HSE06": 1.0, "r²SCAN": 1.0, "TASK": 1.0, "LAK": 1.0}, {"member": "Te", "HSE06": 1.0, "r²SCAN": 1.0, "TASK": 1.0, "LAK": 1.0}], "agreement": {"margin": 0.15, "all methods": {"on_each_member's_sign": {"agree": 6, "disagree": 0, "too_close_to_tell": 1}, "on_each_pair's_order": {"agree": 15, "disagree": 0, "too_close_to_tell": 6}}, "TASK against r²SCAN": {"on_each_member's_sign": {"agree": 6, "disagree": 0, "too_close_to_tell": 1}, "on_each_pair's_order": {"agree": 15, "disagree": 0, "too_close_to_tell": 6}, "mean_difference": 0.0, "mean_absolute_difference_as_percent_of_the_mean_size": 0.0, "mean_absolute_difference_in_changes_between_members_as_percent_of_their_mean_size": 0.0}, "LAK against r²SCAN": {"on_each_member's_sign": {"agree": 6, "disagree": 0, "too_close_to_tell": 1}, "on_each_pair's_order": {"agree": 15, "disagree": 0, "too_close_to_tell": 6}, "mean_difference": 0.0, "mean_absolute_difference_as_percent_of_the_mean_size": 0.0, "mean_absolute_difference_in_changes_between_members_as_percent_of_their_mean_size": 0.0}, "HSE06 against r²SCAN": {"on_each_member's_sign": {"agree": 6, "disagree": 0}, "on_each_pair's_order": {"agree": 9, "disagree": 0, "too_close_to_tell": 6}, "mean_difference": 0.0, "mean_absolute_difference_as_percent_of_the_mean_size": 0.0, "mean_absolute_difference_in_changes_between_members_as_percent_of_their_mean_size": 0.0}}}, {"quantity": "the change in the gap between the host's band edges, at the undoped lattice, in eV", "methods_and_checks": ["Plane-wave PAW calculations in VASP 6.6.1 (our patched build) of ordered supercells with the undoped lattice, on r²SCAN's structures (with rVV10 in a layered host), with no spin–orbit coupling. Our own script unfolds their bands onto the host's. None of these functionals has the carriers' dynamical screening, which narrows a real doped crystal's gap, and only the hybrid has part of their exchange. The gap's narrowing by carriers missed our check: for Si in β-Ga₂O₃ and Zn in GaAs, HSE06 gave only about 12% of that inferred from measurements, and the meta-GGAs about 5%. For 11 isovalent dopants in tetrahedral hosts and In₂O₃, HSE06's change of gap, with the lattice free, always had the measured sign, and a median error of 0.02 eV, or 18% (15 to 34% in the meta-GGAs). It missed our check on the differences between one host's dopants. The array's shape matters. For 147 dopants in two shapes of cell, scaled to one concentration, r²SCAN's change of gap differed by a median of 0.012 eV (28% of it), and for one in ten by over 0.04 eV, or more than its own size. The edges are the host's own, at Γ and at 0.82 of the way from Γ to X, and each is the mean of any states that the dopant splits, at one k-point of the cell. Its own states, a split-off one or another valley may lie further into the gap."], "members": [{"member": "C", "HSE06": -0.041, "r²SCAN": -0.016, "TASK": -0.014, "LAK": -0.018}, {"member": "O", "note": "It lowers its site's symmetry to the point group 3m. In r²SCAN, TASK and LAK it has a moment. In r²SCAN, TASK and LAK other states lie between the host's edges, so the cell's own gap is narrower.", "r²SCAN": 0.039, "TASK": 0.065, "LAK": 0.025}, {"member": "Si", "HSE06": -0.102, "r²SCAN": -0.071, "TASK": -0.07, "LAK": -0.077}, {"member": "S", "HSE06": -0.034, "r²SCAN": -0.019, "TASK": -0.019, "LAK": -0.024}, {"member": "Ge", "HSE06": -0.129, "r²SCAN": -0.094, "TASK": -0.093, "LAK": -0.105}, {"member": "Se", "HSE06": -0.036, "r²SCAN": -0.019, "TASK": -0.017, "LAK": -0.023}, {"member": "Te", "HSE06": -0.054, "r²SCAN": -0.034, "TASK": -0.036, "LAK": -0.041}], "agreement": {"margin": 0.01, "all methods": {"on_each_member's_sign": {"agree": 7, "disagree": 0}, "on_each_pair's_order": {"agree": 18, "disagree": 0, "too_close_to_tell": 3}}, "TASK against r²SCAN": {"on_each_member's_sign": {"agree": 7, "disagree": 0}, "on_each_pair's_order": {"agree": 18, "disagree": 0, "too_close_to_tell": 3}, "mean_difference": 0.00429, "mean_absolute_difference_as_percent_of_the_mean_size": 11.6, "mean_absolute_difference_in_changes_between_members_as_percent_of_their_mean_size": 17.0}, "LAK against r²SCAN": {"on_each_member's_sign": {"agree": 7, "disagree": 0}, "on_each_pair's_order": {"agree": 18, "disagree": 0, "too_close_to_tell": 3}, "mean_difference": -0.007, "mean_absolute_difference_as_percent_of_the_mean_size": 16.8, "mean_absolute_difference_in_changes_between_members_as_percent_of_their_mean_size": 9.9}, "HSE06 against r²SCAN": {"on_each_member's_sign": {"agree": 6, "disagree": 0}, "on_each_pair's_order": {"agree": 12, "disagree": 0, "too_close_to_tell": 3}, "mean_difference": -0.0238, "mean_absolute_difference_as_percent_of_the_mean_size": 56.5, "mean_absolute_difference_in_changes_between_members_as_percent_of_their_mean_size": 26.2}}}, {"quantity": "the change in the gap once the lattice is free, in eV", "methods_and_checks": ["Plane-wave PAW calculations in VASP 6.6.1 (our patched build) of ordered supercells with the undoped lattice, on r²SCAN's structures (with rVV10 in a layered host), with no spin–orbit coupling. Our own script unfolds their bands onto the host's. None of these functionals has the carriers' dynamical screening, which narrows a real doped crystal's gap, and only the hybrid has part of their exchange. The gap's narrowing by carriers missed our check: for Si in β-Ga₂O₃ and Zn in GaAs, HSE06 gave only about 12% of that inferred from measurements, and the meta-GGAs about 5%. For 11 isovalent dopants in tetrahedral hosts and In₂O₃, HSE06's change of gap, with the lattice free, always had the measured sign, and a median error of 0.02 eV, or 18% (15 to 34% in the meta-GGAs). It missed our check on the differences between one host's dopants. The array's shape matters. For 147 dopants in two shapes of cell, scaled to one concentration, r²SCAN's change of gap differed by a median of 0.012 eV (28% of it), and for one in ten by over 0.04 eV, or more than its own size. The edges are the host's own, at Γ and at 0.82 of the way from Γ to X, and each is the mean of any states that the dopant splits, at one k-point of the cell. Its own states, a split-off one or another valley may lie further into the gap. To that is added the undoped host's change of gap, in r²SCAN, under the strain that would free the doped cell."], "members": [{"member": "C", "HSE06": -0.052, "r²SCAN": -0.026, "TASK": -0.024, "LAK": -0.028}, {"member": "O", "note": "It lowers its site's symmetry to the point group 3m. In r²SCAN, TASK and LAK it has a moment. In r²SCAN, TASK and LAK other states lie between the host's edges, so the cell's own gap is narrower.", "r²SCAN": 0.033, "TASK": 0.059, "LAK": 0.019}, {"member": "Si", "HSE06": -0.1, "r²SCAN": -0.069, "TASK": -0.068, "LAK": -0.076}, {"member": "S", "HSE06": -0.034, "r²SCAN": -0.02, "TASK": -0.02, "LAK": -0.024}, {"member": "Ge", "HSE06": -0.126, "r²SCAN": -0.09, "TASK": -0.09, "LAK": -0.102}, {"member": "Se", "HSE06": -0.033, "r²SCAN": -0.015, "TASK": -0.014, "LAK": -0.019}, {"member": "Te", "HSE06": -0.044, "r²SCAN": -0.024, "TASK": -0.026, "LAK": -0.032}], "agreement": {"margin": 0.01, "all methods": {"on_each_member's_sign": {"agree": 7, "disagree": 0}, "on_each_pair's_order": {"agree": 15, "disagree": 0, "too_close_to_tell": 6}}, "TASK against r²SCAN": {"on_each_member's_sign": {"agree": 7, "disagree": 0}, "on_each_pair's_order": {"agree": 15, "disagree": 0, "too_close_to_tell": 6}, "mean_difference": 0.004, "mean_absolute_difference_as_percent_of_the_mean_size": 11.6, "mean_absolute_difference_in_changes_between_members_as_percent_of_their_mean_size": 18.4}, "LAK against r²SCAN": {"on_each_member's_sign": {"agree": 7, "disagree": 0}, "on_each_pair's_order": {"agree": 15, "disagree": 0, "too_close_to_tell": 6}, "mean_difference": -0.00729, "mean_absolute_difference_as_percent_of_the_mean_size": 18.4, "mean_absolute_difference_in_changes_between_members_as_percent_of_their_mean_size": 11.6}, "HSE06 against r²SCAN": {"on_each_member's_sign": {"agree": 6, "disagree": 0}, "on_each_pair's_order": {"agree": 10, "disagree": 0, "too_close_to_tell": 5}, "mean_difference": -0.0242, "mean_absolute_difference_as_percent_of_the_mean_size": 59.4, "mean_absolute_difference_in_changes_between_members_as_percent_of_their_mean_size": 29.6}}}, {"quantity": "the Fermi level's depth into the valence band, in eV", "methods_and_checks": ["Plane-wave PAW calculations in VASP 6.6.1 (our patched build) of ordered supercells with the undoped lattice, on r²SCAN's structures (with rVV10 in a layered host), with no spin–orbit coupling. Our own script unfolds their bands onto the host's. The rise of the absorption edge, or of the Fermi level over the valence edge, missed our check: for 10 donors in oxides and GaN, HSE06's was always above the measured one, by a median of 0.24 eV, or 82%, and the meta-GGAs' by 0.23 to 0.29 eV. It had the right order in 39 of the 41 pairs of one lab's samples that differ by over 0.05 eV. Between two shapes of cell, for 120 donors and acceptors in r²SCAN, the dopant's effect on the Fermi level differed by a median of 0.006 eV (2% of its depth), and for one in ten by over 0.04 eV (9%). Its effect on the mass differed by under 4% of the mass for nine in ten."], "members": [{"member": "C", "HSE06": 0.231, "r²SCAN": 0.226, "TASK": 0.257, "LAK": 0.228}, {"member": "Si", "HSE06": 0.222, "r²SCAN": 0.217, "TASK": 0.248, "LAK": 0.217}, {"member": "Ge", "HSE06": 0.218, "r²SCAN": 0.215, "TASK": 0.246, "LAK": 0.213}], "agreement": {"margin": 0.03, "all methods": {"on_each_member's_sign": {"agree": 3, "disagree": 0}, "on_each_pair's_order": {"agree": 0, "disagree": 0, "too_close_to_tell": 3}}, "r²SCAN against HSE06": {"on_each_member's_sign": {"agree": 3, "disagree": 0}, "on_each_pair's_order": {"agree": 0, "disagree": 0, "too_close_to_tell": 3}, "mean_difference": -0.00433, "mean_absolute_difference_as_percent_of_the_mean_size": 1.9, "mean_absolute_difference_in_changes_between_members_as_percent_of_their_mean_size": null}, "TASK against HSE06": {"on_each_member's_sign": {"agree": 3, "disagree": 0}, "on_each_pair's_order": {"agree": 0, "disagree": 0, "too_close_to_tell": 3}, "mean_difference": 0.0267, "mean_absolute_difference_as_percent_of_the_mean_size": 11.9, "mean_absolute_difference_in_changes_between_members_as_percent_of_their_mean_size": null}, "LAK against HSE06": {"on_each_member's_sign": {"agree": 3, "disagree": 0}, "on_each_pair's_order": {"agree": 0, "disagree": 0, "too_close_to_tell": 3}, "mean_difference": -0.00433, "mean_absolute_difference_as_percent_of_the_mean_size": 1.9, "mean_absolute_difference_in_changes_between_members_as_percent_of_their_mean_size": null}}}, {"quantity": "the holes' optical mass, in free electron masses", "methods_and_checks": ["Plane-wave PAW calculations in VASP 6.6.1 (our patched build) of ordered supercells with the undoped lattice, on r²SCAN's structures (with rVV10 in a layered host), with no spin–orbit coupling. Our own script unfolds their bands onto the host's. The masses missed our check against measured plasma energies: for 10 pairs of host and dopant, HSE06's median error was 32%, and the meta-GGAs' 19 to 34%. In HSE06, Mo in In₂O₃ got no mass, and counts as a miss. P in Ge was within 1%, Sn in In₂O₃ about 10% too light, C in GaAs 45% too heavy, and Nb in SrTiO₃ 65% too light. Two labs' masses for Al in ZnO themselves differ by a factor of 1.8. Between two shapes of cell, for 120 donors and acceptors in r²SCAN, the dopant's effect on the Fermi level differed by a median of 0.006 eV (2% of its depth), and for one in ten by over 0.04 eV (9%). Its effect on the mass differed by under 4% of the mass for nine in ten."], "members": [{"member": "C", "HSE06": 0.392, "r²SCAN": 0.392, "TASK": 0.35, "LAK": 0.396}, {"member": "Si", "HSE06": 0.407, "r²SCAN": 0.407, "TASK": 0.362, "LAK": 0.414}, {"member": "Ge", "HSE06": 0.415, "r²SCAN": 0.412, "TASK": 0.365, "LAK": 0.422}], "agreement": {"margin": 0.03, "all methods": {"on_each_member's_sign": {"agree": 3, "disagree": 0}, "on_each_pair's_order": {"agree": 0, "disagree": 0, "too_close_to_tell": 3}}, "r²SCAN against HSE06": {"on_each_member's_sign": {"agree": 3, "disagree": 0}, "on_each_pair's_order": {"agree": 0, "disagree": 0, "too_close_to_tell": 3}, "mean_difference": -0.001, "mean_absolute_difference_as_percent_of_the_mean_size": 0.2, "mean_absolute_difference_in_changes_between_members_as_percent_of_their_mean_size": null}, "TASK against HSE06": {"on_each_member's_sign": {"agree": 3, "disagree": 0}, "on_each_pair's_order": {"agree": 0, "disagree": 0, "too_close_to_tell": 3}, "mean_difference": -0.0457, "mean_absolute_difference_as_percent_of_the_mean_size": 11.3, "mean_absolute_difference_in_changes_between_members_as_percent_of_their_mean_size": null}, "LAK against HSE06": {"on_each_member's_sign": {"agree": 3, "disagree": 0}, "on_each_pair's_order": {"agree": 0, "disagree": 0, "too_close_to_tell": 3}, "mean_difference": 0.006, "mean_absolute_difference_as_percent_of_the_mean_size": 1.5, "mean_absolute_difference_in_changes_between_members_as_percent_of_their_mean_size": null}}}, {"quantity": "the holes' optical mass over that of the undoped host's rigid bands with as many, less one, in %", "methods_and_checks": ["Plane-wave PAW calculations in VASP 6.6.1 (our patched build) of ordered supercells with the undoped lattice, on r²SCAN's structures (with rVV10 in a layered host), with no spin–orbit coupling. Our own script unfolds their bands onto the host's. Between two shapes of cell, for 120 donors and acceptors in r²SCAN, the dopant's effect on the Fermi level differed by a median of 0.006 eV (2% of its depth), and for one in ten by over 0.04 eV (9%). Its effect on the mass differed by under 4% of the mass for nine in ten."], "members": [{"member": "C", "HSE06": 0.0, "r²SCAN": 1.0, "TASK": 1.0, "LAK": 1.0}, {"member": "Si", "HSE06": 4.0, "r²SCAN": 5.0, "TASK": 4.0, "LAK": 5.0}, {"member": "Ge", "HSE06": 6.0, "r²SCAN": 6.0, "TASK": 5.0, "LAK": 8.0}], "agreement": {"margin": 8.0, "all methods": {"on_each_member's_sign": {"agree": 0, "disagree": 0, "too_close_to_tell": 3}, "on_each_pair's_order": {"agree": 0, "disagree": 0, "too_close_to_tell": 3}}, "r²SCAN against HSE06": {"on_each_member's_sign": {"agree": 0, "disagree": 0, "too_close_to_tell": 3}, "on_each_pair's_order": {"agree": 0, "disagree": 0, "too_close_to_tell": 3}, "mean_difference": 0.667, "mean_absolute_difference_as_percent_of_the_mean_size": null, "mean_absolute_difference_in_changes_between_members_as_percent_of_their_mean_size": null}, "TASK against HSE06": {"on_each_member's_sign": {"agree": 0, "disagree": 0, "too_close_to_tell": 3}, "on_each_pair's_order": {"agree": 0, "disagree": 0, "too_close_to_tell": 3}, "mean_difference": 0.0, "mean_absolute_difference_as_percent_of_the_mean_size": null, "mean_absolute_difference_in_changes_between_members_as_percent_of_their_mean_size": null}, "LAK against HSE06": {"on_each_member's_sign": {"agree": 0, "disagree": 0, "too_close_to_tell": 3}, "on_each_pair's_order": {"agree": 0, "disagree": 0, "too_close_to_tell": 3}, "mean_difference": 1.33, "mean_absolute_difference_as_percent_of_the_mean_size": null, "mean_absolute_difference_in_changes_between_members_as_percent_of_their_mean_size": null}}}, {"quantity": "the lattice's mean linear strain over the dopants' density, in Å³", "methods_and_checks": ["r²SCAN in VASP 6.6.1 (our patched build): the stress of an ordered supercell, relaxed at the undoped lattice, over the host's stiffness. Against measured lattices, for 17 dopants in Si, Ge, diamond, GaAs, GaSb and two oxides, the median error in the strain over the dopants' density was 0.25 Å³, or 9%, with every sign right, which passed our check. In those oxides, Nb's in SrTiO₃ was 1% too large, and Sn's in In₂O₃ 37% too small. It has no layered host."], "members": [{"member": "C", "r²SCAN": -3.74}, {"member": "O", "note": "It lowers its site's symmetry to the point group 3m. In r²SCAN, TASK and LAK it has a moment. In r²SCAN, TASK and LAK other states lie between the host's edges, so the cell's own gap is narrower.", "r²SCAN": -2.13}, {"member": "Si", "r²SCAN": 0.52}, {"member": "S", "r²SCAN": -0.22}, {"member": "Ge", "r²SCAN": 1.17}, {"member": "Se", "r²SCAN": 1.34}, {"member": "Te", "r²SCAN": 3.57}]}, {"quantity": "the scattering potential for holes, in eV Å³", "methods_and_checks": ["Plane-wave PAW calculations in VASP 6.6.1 (our patched build) of ordered supercells with the undoped lattice, on r²SCAN's structures (with rVV10 in a layered host), with no spin–orbit coupling. Our own script unfolds their bands onto the host's. The array folds host states near the valence edge onto each other, and the dopant's self-consistent potential mixes them. The scattering potential is the root-mean-square matrix element between those that first become nearly level, about 0.33 eV from the edge and 0.60 Å⁻¹ apart, times the cell's volume. Where a second band is nearly level at the same wavevector, the mean includes the element with it too, which may be zero by symmetry. In the Born approximation the rate of scattering between them goes as its square. It isn't a mobility, and says nothing of scattering between other states. It's left out where the dopant mixes them strongly with further levels. It hasn't been checked against measurements."], "members": [{"member": "C", "HSE06": 16.0, "r²SCAN": 15.0, "TASK": 15.0, "LAK": 16.0}, {"member": "Si", "HSE06": 32.0, "r²SCAN": 30.0, "TASK": 29.0, "LAK": 30.0}, {"member": "Ge", "HSE06": 37.0, "r²SCAN": 35.0, "TASK": 35.0, "LAK": 36.0}], "agreement": {"margin": 10.0, "all methods": {"on_each_member's_sign": {"agree": 3, "disagree": 0}, "on_each_pair's_order": {"agree": 2, "disagree": 0, "too_close_to_tell": 1}}, "r²SCAN against HSE06": {"on_each_member's_sign": {"agree": 3, "disagree": 0}, "on_each_pair's_order": {"agree": 2, "disagree": 0, "too_close_to_tell": 1}, "mean_difference": -1.67, "mean_absolute_difference_as_percent_of_the_mean_size": 5.9, "mean_absolute_difference_in_changes_between_members_as_percent_of_their_mean_size": 4.8}, "TASK against HSE06": {"on_each_member's_sign": {"agree": 3, "disagree": 0}, "on_each_pair's_order": {"agree": 2, "disagree": 0, "too_close_to_tell": 1}, "mean_difference": -2.0, "mean_absolute_difference_as_percent_of_the_mean_size": 7.1, "mean_absolute_difference_in_changes_between_members_as_percent_of_their_mean_size": 9.5}, "LAK against HSE06": {"on_each_member's_sign": {"agree": 3, "disagree": 0}, "on_each_pair's_order": {"agree": 2, "disagree": 0, "too_close_to_tell": 1}, "mean_difference": -1.0, "mean_absolute_difference_as_percent_of_the_mean_size": 3.5, "mean_absolute_difference_in_changes_between_members_as_percent_of_their_mean_size": 9.5}}}, {"quantity": "the scattering potential for electrons, in eV Å³", "methods_and_checks": ["Plane-wave PAW calculations in VASP 6.6.1 (our patched build) of ordered supercells with the undoped lattice, on r²SCAN's structures (with rVV10 in a layered host), with no spin–orbit coupling. Our own script unfolds their bands onto the host's. The array folds host states near the conduction edge onto each other, and the dopant's self-consistent potential mixes them. The scattering potential is the root-mean-square matrix element between those that first become nearly level, about 0.04 eV from the edge and 0.69 Å⁻¹ apart, times the cell's volume. Where a second band is nearly level at the same wavevector, the mean includes the element with it too, which may be zero by symmetry. In the Born approximation the rate of scattering between them goes as its square. It isn't a mobility, and says nothing of scattering between other states. It's left out where the dopant mixes them strongly with further levels. It hasn't been checked against measurements."], "members": [{"member": "O", "note": "It lowers its site's symmetry to the point group 3m. In r²SCAN, TASK and LAK it has a moment. In r²SCAN, TASK and LAK other states lie between the host's edges, so the cell's own gap is narrower.", "r²SCAN": 100.0, "TASK": 94.0, "LAK": 100.0}, {"member": "S", "HSE06": 5.0, "r²SCAN": 8.0, "TASK": 14.0, "LAK": 11.0}, {"member": "Se", "HSE06": 6.0, "r²SCAN": 5.0, "TASK": 6.0, "LAK": 2.0}, {"member": "Te", "HSE06": 27.0, "r²SCAN": 19.0, "TASK": 13.0, "LAK": 23.0}], "agreement": {"margin": 10.0, "all methods": {"on_each_member's_sign": {"agree": 2, "disagree": 0, "too_close_to_tell": 2}, "on_each_pair's_order": {"agree": 3, "disagree": 0, "too_close_to_tell": 3}}, "TASK against r²SCAN": {"on_each_member's_sign": {"agree": 2, "disagree": 0, "too_close_to_tell": 2}, "on_each_pair's_order": {"agree": 3, "disagree": 0, "too_close_to_tell": 3}, "mean_difference": -1.25, "mean_absolute_difference_as_percent_of_the_mean_size": 14.4, "mean_absolute_difference_in_changes_between_members_as_percent_of_their_mean_size": 14.5}, "LAK against r²SCAN": {"on_each_member's_sign": {"agree": 2, "disagree": 0, "too_close_to_tell": 2}, "on_each_pair's_order": {"agree": 5, "disagree": 0, "too_close_to_tell": 1}, "mean_difference": 1.0, "mean_absolute_difference_as_percent_of_the_mean_size": 7.6, "mean_absolute_difference_in_changes_between_members_as_percent_of_their_mean_size": 8.1}, "HSE06 against r²SCAN": {"on_each_member's_sign": {"agree": 1, "disagree": 0, "too_close_to_tell": 2}, "on_each_pair's_order": {"agree": 2, "disagree": 0, "too_close_to_tell": 1}, "mean_difference": 2.0, "mean_absolute_difference_as_percent_of_the_mean_size": 37.5, "mean_absolute_difference_in_changes_between_members_as_percent_of_their_mean_size": null}}}, {"quantity": "the Fermi level's depth into the conduction band, in eV", "methods_and_checks": ["Plane-wave PAW calculations in VASP 6.6.1 (our patched build) of ordered supercells with the undoped lattice, on r²SCAN's structures (with rVV10 in a layered host), with no spin–orbit coupling. Our own script unfolds their bands onto the host's. The rise of the absorption edge, or of the Fermi level over the valence edge, missed our check: for 10 donors in oxides and GaN, HSE06's was always above the measured one, by a median of 0.24 eV, or 82%, and the meta-GGAs' by 0.23 to 0.29 eV. It had the right order in 39 of the 41 pairs of one lab's samples that differ by over 0.05 eV. Between two shapes of cell, for 120 donors and acceptors in r²SCAN, the dopant's effect on the Fermi level differed by a median of 0.006 eV (2% of its depth), and for one in ten by over 0.04 eV (9%). Its effect on the mass differed by under 4% of the mass for nine in ten."], "members": [{"member": "S", "HSE06": 0.194, "r²SCAN": 0.187, "TASK": 0.194, "LAK": 0.181}, {"member": "Se", "HSE06": 0.194, "r²SCAN": 0.187, "TASK": 0.194, "LAK": 0.181}, {"member": "Te", "HSE06": 0.2, "r²SCAN": 0.192, "TASK": 0.198, "LAK": 0.187}], "agreement": {"margin": 0.03, "all methods": {"on_each_member's_sign": {"agree": 3, "disagree": 0}, "on_each_pair's_order": {"agree": 0, "disagree": 0, "too_close_to_tell": 3}}, "r²SCAN against HSE06": {"on_each_member's_sign": {"agree": 3, "disagree": 0}, "on_each_pair's_order": {"agree": 0, "disagree": 0, "too_close_to_tell": 3}, "mean_difference": -0.00733, "mean_absolute_difference_as_percent_of_the_mean_size": 3.7, "mean_absolute_difference_in_changes_between_members_as_percent_of_their_mean_size": null}, "TASK against HSE06": {"on_each_member's_sign": {"agree": 3, "disagree": 0}, "on_each_pair's_order": {"agree": 0, "disagree": 0, "too_close_to_tell": 3}, "mean_difference": -0.000667, "mean_absolute_difference_as_percent_of_the_mean_size": 0.3, "mean_absolute_difference_in_changes_between_members_as_percent_of_their_mean_size": null}, "LAK against HSE06": {"on_each_member's_sign": {"agree": 3, "disagree": 0}, "on_each_pair's_order": {"agree": 0, "disagree": 0, "too_close_to_tell": 3}, "mean_difference": -0.013, "mean_absolute_difference_as_percent_of_the_mean_size": 6.6, "mean_absolute_difference_in_changes_between_members_as_percent_of_their_mean_size": null}}}, {"quantity": "the electrons' optical mass, in free electron masses", "methods_and_checks": ["Plane-wave PAW calculations in VASP 6.6.1 (our patched build) of ordered supercells with the undoped lattice, on r²SCAN's structures (with rVV10 in a layered host), with no spin–orbit coupling. Our own script unfolds their bands onto the host's. The masses missed our check against measured plasma energies: for 10 pairs of host and dopant, HSE06's median error was 32%, and the meta-GGAs' 19 to 34%. In HSE06, Mo in In₂O₃ got no mass, and counts as a miss. P in Ge was within 1%, Sn in In₂O₃ about 10% too light, C in GaAs 45% too heavy, and Nb in SrTiO₃ 65% too light. Two labs' masses for Al in ZnO themselves differ by a factor of 1.8. Between two shapes of cell, for 120 donors and acceptors in r²SCAN, the dopant's effect on the Fermi level differed by a median of 0.006 eV (2% of its depth), and for one in ten by over 0.04 eV (9%). Its effect on the mass differed by under 4% of the mass for nine in ten."], "members": [{"member": "S", "HSE06": 0.376, "r²SCAN": 0.384, "TASK": 0.358, "LAK": 0.387}, {"member": "Se", "HSE06": 0.375, "r²SCAN": 0.383, "TASK": 0.356, "LAK": 0.385}, {"member": "Te", "HSE06": 0.367, "r²SCAN": 0.375, "TASK": 0.351, "LAK": 0.377}], "agreement": {"margin": 0.03, "all methods": {"on_each_member's_sign": {"agree": 3, "disagree": 0}, "on_each_pair's_order": {"agree": 0, "disagree": 0, "too_close_to_tell": 3}}, "r²SCAN against HSE06": {"on_each_member's_sign": {"agree": 3, "disagree": 0}, "on_each_pair's_order": {"agree": 0, "disagree": 0, "too_close_to_tell": 3}, "mean_difference": 0.008, "mean_absolute_difference_as_percent_of_the_mean_size": 2.1, "mean_absolute_difference_in_changes_between_members_as_percent_of_their_mean_size": null}, "TASK against HSE06": {"on_each_member's_sign": {"agree": 3, "disagree": 0}, "on_each_pair's_order": {"agree": 0, "disagree": 0, "too_close_to_tell": 3}, "mean_difference": -0.0177, "mean_absolute_difference_as_percent_of_the_mean_size": 4.7, "mean_absolute_difference_in_changes_between_members_as_percent_of_their_mean_size": null}, "LAK against HSE06": {"on_each_member's_sign": {"agree": 3, "disagree": 0}, "on_each_pair's_order": {"agree": 0, "disagree": 0, "too_close_to_tell": 3}, "mean_difference": 0.0103, "mean_absolute_difference_as_percent_of_the_mean_size": 2.8, "mean_absolute_difference_in_changes_between_members_as_percent_of_their_mean_size": null}}}, {"quantity": "the electrons' optical mass over that of the undoped host's rigid bands with as many, less one, in %", "methods_and_checks": ["Plane-wave PAW calculations in VASP 6.6.1 (our patched build) of ordered supercells with the undoped lattice, on r²SCAN's structures (with rVV10 in a layered host), with no spin–orbit coupling. Our own script unfolds their bands onto the host's. Between two shapes of cell, for 120 donors and acceptors in r²SCAN, the dopant's effect on the Fermi level differed by a median of 0.006 eV (2% of its depth), and for one in ten by over 0.04 eV (9%). Its effect on the mass differed by under 4% of the mass for nine in ten."], "members": [{"member": "S", "HSE06": 2.0, "r²SCAN": 3.0, "TASK": 2.0, "LAK": 3.0}, {"member": "Se", "HSE06": 2.0, "r²SCAN": 2.0, "TASK": 2.0, "LAK": 3.0}, {"member": "Te", "HSE06": 0.0, "r²SCAN": 0.0, "TASK": 0.0, "LAK": 0.0}], "agreement": {"margin": 8.0, "all methods": {"on_each_member's_sign": {"agree": 0, "disagree": 0, "too_close_to_tell": 3}, "on_each_pair's_order": {"agree": 0, "disagree": 0, "too_close_to_tell": 3}}, "r²SCAN against HSE06": {"on_each_member's_sign": {"agree": 0, "disagree": 0, "too_close_to_tell": 3}, "on_each_pair's_order": {"agree": 0, "disagree": 0, "too_close_to_tell": 3}, "mean_difference": 0.333, "mean_absolute_difference_as_percent_of_the_mean_size": null, "mean_absolute_difference_in_changes_between_members_as_percent_of_their_mean_size": null}, "TASK against HSE06": {"on_each_member's_sign": {"agree": 0, "disagree": 0, "too_close_to_tell": 3}, "on_each_pair's_order": {"agree": 0, "disagree": 0, "too_close_to_tell": 3}, "mean_difference": 0.0, "mean_absolute_difference_as_percent_of_the_mean_size": null, "mean_absolute_difference_in_changes_between_members_as_percent_of_their_mean_size": null}, "LAK against HSE06": {"on_each_member's_sign": {"agree": 0, "disagree": 0, "too_close_to_tell": 3}, "on_each_pair's_order": {"agree": 0, "disagree": 0, "too_close_to_tell": 3}, "mean_difference": 0.667, "mean_absolute_difference_as_percent_of_the_mean_size": null, "mean_absolute_difference_in_changes_between_members_as_percent_of_their_mean_size": null}}}]}